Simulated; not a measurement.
{"film": "amorphous TeO₂", "guest": "Mo", "method": "Plane-wave PAW DFT in our DFT code, at Γ, in fixed periodic cells with one added atom of the guest. Many starts were proposed by a learned potential, and r²SCAN found every structure here, with a cutoff of 330 eV, coarse grids and a held total spin. Energies are single points at those structures, with a free spin and the program's search for lower electronic states, in r²SCAN, r²SCAN+rVV10 and PBEsol at 570 eV, and in HSE06 and DD-PBE0 at 510 eV. (The cutoffs are smooth, and the program's warnings quote their upper ends, 10% higher.) Another method may prefer another site, spin or path than r²SCAN's. DD-PBE0 is PBE0 with 1/ε∞ of exact exchange, here 0.22. A full shell with a wide gap was tested for a magnetic state only in r²SCAN. There is no spin–orbit coupling, and no thermal or zero-point term. A cell's highest filled and lowest empty Kohn–Sham levels are given where they lie at the guest, shifted for its images, which can put them outside the gap.", "cells": "The film is modelled by 6 periodic cells, with no surface, which were chosen from 8 for a low energy and a wide gap. First the learned potential PET-MAD-S 1.6 quenched them from the melt at a median rate of about 50 K/ps, with springs to keep hot anions from pairing. r²SCAN, in an earlier build of our DFT code, then aged each by keeping whichever of over 100 local disturbances lowered it, and r²SCAN+rVV10 relaxed it to zero stress. This record uses 2 of them.", "check_against_measurements": "We found no measured energy of solution or charge level to check these against. Ten ions' bonds in silica, two silicate glasses and As₂Se₃ were a mean of 3.7% from those in X-ray absorption, and mostly too long, which missed our mark of 3%. The measured ions have compensating charges nearby, which these lack, and six are in a glass of another composition.", "known_errors": "Cells scatter by a median 0.14 eV, and in 10 trials another seed's first search moved the stablest energy by a mean of 0.15 eV (each about 6% of a typical one), and at worst by 0.65 eV. In cells four times as large, 9 energies at charge +1 moved by a mean of 0.02 eV (about 1%), 16 at +2 by 0.10 eV (2%), and 10 at higher charges by 0.25 eV (5%), and at worst by 0.53 eV. About a tenth of charged sites have a potential that is centred away from the guest, and can be further off. VASP's r²SCAN, at the same structures, differed from 21 energies of solution by a mean of 0.04 eV (1.5%). A search twice as hard found a site over 0.1 eV lower for 16 of 81 charges, and ended that much higher for 3. Real films have rarer and deeper sites, and other defects, than a few small cells do, and their density may differ.", "film_alone": {"atoms_in_a_cell": {"O": 68, "Te": 34}, "density_g_per_cm3": 5.61, "r²SCAN_permittivity_at_Γ_as_a_median_of_three_cells": {"static": 24.56, "optical": 4.49}, "gap_at_Γ_eV": {"r²SCAN": 3.12, "r²SCAN+rVV10": 3.09, "PBEsol": 2.74, "HSE06": 3.91, "DD-PBE0": 4.42}}, "definitions": "An energy of solution is that of moving one atom from its own crystal (bcc Mo, relaxed in each semilocal method on a dense mesh), or from the vacuum, to the lowest site found in a cell. Any electrons go to or from the middle of that method's gap. A real contact sets another Fermi level, and each eV higher adds the charge × 1 eV, so a negative energy needn't mean that the metal dissolves. A charge is the whole cell's, and needn't be the guest's oxidation state. Its images are corrected by Kumagai and Oba's scheme. Charges from 0 to +6 were tried. A learned potential relaxed over 100 starts in a cell, in its voids and its bonds, and at each charge r²SCAN relaxed the lowest few and some others. In cell 1 r²SCAN also started from low sites found there for Al and Ti. In cell 2 r²SCAN also started from low sites found there for W and Co. The guest replaces no atom, so a slow reaction with the film could end lower. A charge has values only if r²SCAN leaves no loose electron, hole or spin in the film in at least half of the cells, though the film's own bonds may take up or give a pair of electrons. A level under 0 or over the gap lies in a band. Two of the film's atoms count as bonded up to 0.33 Å over their covalent radii's sum, unless both are Si, Ge, B or P and they share two or more N, O or C neighbours. A bond is listed as broken or made only if their distance also changes by over 0.5 Å, and a metal's contacts with metals, Si or Ge aren't listed.", "stablest_charge_at_mid-gap": {"r²SCAN": "0", "r²SCAN+rVV10": "0", "PBEsol": "0", "HSE06": "+3", "DD-PBE0": "+3"}, "its_mean_energy_of_solution_eV": {"from_its_crystal": {"r²SCAN": -1.87, "r²SCAN+rVV10": -2.03, "PBEsol": -1.92}, "from_the_free_atom": {"r²SCAN": -7.48, "r²SCAN+rVV10": -8.01, "PBEsol": -9.03, "HSE06": -7.08, "DD-PBE0": -7.12}}, "references'_moments_μB": {"the_free_atom": 6.0}, "mean_charge_levels_over_the_valence_edge_eV": {"r²SCAN": {"+6/+5": 1.32, "+5/+3": 1.4, "+3/0": 1.49}, "r²SCAN+rVV10": {"+6/+5": 1.32, "+5/+3": 1.4, "+3/0": 1.47}, "PBEsol": {"+6/0": 1.29}, "HSE06": {"+6/+5": 1.61, "+5/+3": 1.95, "+3/0": 2.11}, "DD-PBE0": {"+6/+5": 1.9, "+5/+3": 2.19, "+3/0": 2.34}}, "methods_agree_on": {"the_stablest_charge": false, "the_sign_from_its_crystal": true, "the_sign_from_the_free_atom": true}, "by_charge": {"0": {"mean_from_its_crystal_eV": {"r²SCAN": -1.87, "r²SCAN+rVV10": -2.03, "PBEsol": -1.92}, "mean_from_the_free_atom_eV": {"r²SCAN": -7.48, "r²SCAN+rVV10": -8.01, "PBEsol": -9.03, "HSE06": -6.6, "DD-PBE0": -6.74}, "r²SCAN_lowest_sites": {"cell 1": {"from_its_crystal_eV": -1.86, "film's_bonds_changed": {"broken": {"Te–O": 12}, "made": {"Te–O": 3, "Te–Te": 1}}, "neighbours_Å": "O 1.73, O 1.76, O 1.84, O 1.98, O 2.19, O 2.23", "guest's_Bader_charge_e": 2.81, "cell's_moment_μB": 0, "atoms_within_3.6_Å_of_the_guest_xyz": "O 0.71 -0.24 -1.55; O 0.80 -1.22 0.99; O 0.79 1.54 0.64; O -1.62 -1.09 -0.36; O -1.43 0.50 1.58; O -1.30 1.53 -0.97; Te -3.21 -0.91 0.71; Te -1.74 2.36 1.75"}, "cell 2": {"from_its_crystal_eV": -1.87, "film's_bonds_changed": {"broken": {"Te–O": 20}, "made": {"Te–O": 20, "Te–Te": 1}}, "neighbours_Å": "O 1.76, O 1.77, O 1.81, O 1.98, O 2.13, O 2.22", "guest's_Bader_charge_e": 2.81, "cell's_moment_μB": 0, "lowest_empty_level": {"over_the_film's_valence_edge_eV": 2.62, "share_on_the_guest": 0.47}, "atoms_within_3.6_Å_of_the_guest_xyz": "O 0.92 1.13 0.99; O -0.92 1.02 -1.13; O 1.33 -0.63 -1.06; O -1.50 -0.08 1.29; O -0.98 -1.82 -0.54; O 0.78 -1.40 1.54; O 1.41 2.01 -2.11; Te 1.94 -0.22 2.74; Te -2.83 -2.13 0.41; Te 0.27 -3.38 1.19"}}}, "+2": {"mean_from_its_crystal_eV": {"r²SCAN": -1.52, "r²SCAN+rVV10": -1.67, "PBEsol": -1.71}, "mean_from_the_free_atom_eV": {"r²SCAN": -7.13, "r²SCAN+rVV10": -7.65, "PBEsol": -8.82, "HSE06": -6.55, "DD-PBE0": -6.68}, "r²SCAN_lowest_sites": {"cell 1": {"from_its_crystal_eV": -1.65, "charge_correction_in_that_eV": 0.13, "film's_bonds_changed": {"broken": {"Te–O": 10}, "made": {"Te–O": 4, "Te–Te": 1}}, "neighbours_Å": "O 1.72, O 1.87, O 1.90, O 1.91, O 2.05, O 2.14", "guest's_Bader_charge_e": 2.85, "cell's_moment_μB": 0, "lowest_empty_level": {"over_the_film's_valence_edge_eV": 1.73, "share_on_the_guest": 0.44}, "atoms_within_3.6_Å_of_the_guest_xyz": "O 0.92 -1.14 0.89; O 0.63 1.60 0.74; O 1.20 0.00 -1.47; O -1.43 -1.18 -0.45; O -1.45 0.45 1.38; O -1.10 1.31 -1.29; Te -1.62 2.35 1.65; Te -3.15 -1.11 0.52; Te 3.00 0.59 -1.82"}, "cell 2": {"from_its_crystal_eV": -1.39, "charge_correction_in_that_eV": 0.12, "film's_bonds_changed": {"broken": {"Te–O": 7}, "made": {"Te–O": 5}}, "neighbours_Å": "O 1.72, O 1.74, O 1.90, O 2.12, O 2.13, O 2.14", "guest's_Bader_charge_e": 2.79, "cell's_moment_μB": 0, "atoms_within_3.6_Å_of_the_guest_xyz": "O 1.19 1.24 -0.01; O -0.70 0.23 -1.57; O 1.08 -1.53 -0.32; O -1.60 1.13 0.81; O -1.49 -1.46 0.42; O 0.36 -0.05 2.11; Te -1.06 3.21 -0.56; Te -3.34 0.93 0.05; Te 2.16 0.34 2.70"}}}, "+3": {"mean_from_its_crystal_eV": {"r²SCAN": -1.66, "r²SCAN+rVV10": -1.8, "PBEsol": -1.58}, "mean_from_the_free_atom_eV": {"r²SCAN": -7.28, "r²SCAN+rVV10": -7.79, "PBEsol": -8.7, "HSE06": -7.08, "DD-PBE0": -7.12}, "r²SCAN_lowest_sites": {"cell 1": {"from_its_crystal_eV": -1.67, "charge_correction_in_that_eV": 0.41, "film's_bonds_changed": {"broken": {"Te–O": 27}, "made": {"Te–O": 24}}, "neighbours_Å": "O 1.77, O 1.92, O 1.97, O 1.99, O 2.07, O 2.12", "guest's_Bader_charge_e": 2.62, "cell's_moment_μB": 1.0, "guest's_Hirshfeld_moment_μB": 0.81, "highest_filled_level": {"over_the_film's_valence_edge_eV": 0.68, "share_on_the_guest": 0.58}, "lowest_empty_level": {"over_the_film's_valence_edge_eV": 2.38, "share_on_the_guest": 0.52}, "atoms_within_3.6_Å_of_the_guest_xyz": "O -0.87 -0.38 -1.50; O 1.06 -0.09 1.60; O -0.96 1.66 0.43; O 1.50 1.15 -0.63; O -1.56 -0.67 1.18; O 0.95 -1.85 -0.43; Te -2.44 1.00 1.54; Te 3.30 0.66 -0.25; O -0.86 1.05 3.12; Te 0.29 -0.51 3.36; Te -1.52 -2.17 -2.41"}, "cell 2": {"from_its_crystal_eV": -1.65, "charge_correction_in_that_eV": 0.47, "film's_bonds_changed": {"broken": {"Te–O": 5}, "made": {"Te–O": 1}}, "neighbours_Å": "O 1.72, O 1.92, O 1.97, O 1.97, O 1.98", "guest's_Bader_charge_e": 2.51, "cell's_moment_μB": 1.0, "guest's_Hirshfeld_moment_μB": 0.77, "highest_filled_level": {"over_the_film's_valence_edge_eV": 0.93, "share_on_the_guest": 0.48}, "lowest_empty_level": {"over_the_film's_valence_edge_eV": 2.51, "share_on_the_guest": 0.48}, "atoms_within_3.6_Å_of_the_guest_xyz": "O -0.57 -0.82 1.39; O 1.77 0.73 0.16; O -1.33 -0.07 -1.45; O -0.75 1.82 0.09; O 0.87 -1.39 -1.10; Te 3.08 -0.65 0.78; Te -1.80 1.68 -2.21; Te -0.13 -1.99 -2.65; O -0.25 1.21 -3.37"}}}, "+4": {"mean_from_its_crystal_eV": {"r²SCAN": -1.38, "r²SCAN+rVV10": -1.52, "PBEsol": -1.33}, "mean_from_the_free_atom_eV": {"r²SCAN": -6.99, "r²SCAN+rVV10": -7.51, "PBEsol": -8.44, "HSE06": -6.92, "DD-PBE0": -6.93}, "r²SCAN_lowest_sites": {"cell 1": {"from_its_crystal_eV": -1.47, "charge_correction_in_that_eV": 0.61, "film's_bonds_changed": {"broken": {"Te–O": 26}, "made": {"Te–O": 29}}, "neighbours_Å": "O 1.87, O 1.89, O 1.92, O 2.05, O 2.12", "guest's_Bader_charge_e": 2.24, "cell's_moment_μB": 2.0, "guest's_Hirshfeld_moment_μB": 1.52, "highest_filled_level": {"over_the_film's_valence_edge_eV": 1.31, "share_on_the_guest": 0.58}, "atoms_within_3.6_Å_of_the_guest_xyz": "O 1.01 -0.50 1.49; O -1.23 1.44 0.09; O 0.33 -1.07 -1.56; O 1.57 1.19 -0.58; O -1.72 -0.93 0.81; Te -2.78 0.60 1.18; Te -1.24 -2.14 -1.92; O -0.99 0.75 2.95; Te 1.56 2.30 1.88; Te 0.08 -0.84 3.26; Te 3.34 0.53 -0.30; O -0.42 -3.37 -0.47"}, "cell 2": {"from_its_crystal_eV": -1.29, "charge_correction_in_that_eV": 0.84, "film's_bonds_changed": {"broken": {"Te–O": 5}, "made": {"Te–O": 2}}, "neighbours_Å": "O 1.72, O 1.78, O 1.91, O 1.94, O 1.97", "guest's_Bader_charge_e": 2.74, "cell's_moment_μB": 0, "lowest_empty_level": {"over_the_film's_valence_edge_eV": 1.54, "share_on_the_guest": 0.51}, "atoms_within_3.6_Å_of_the_guest_xyz": "O -0.50 -0.79 1.45; O 1.61 0.73 0.19; O 0.65 -1.49 -1.01; O -0.84 1.74 0.16; O -1.41 -0.09 -1.37; Te 3.07 -0.83 0.87; Te -1.88 1.64 -2.19; Te -0.24 -2.05 -2.66; O -0.32 1.14 -3.32"}}}, "+5": {"mean_from_its_crystal_eV": {"r²SCAN": -1.35, "r²SCAN+rVV10": -1.5, "PBEsol": -1.39}, "mean_from_the_free_atom_eV": {"r²SCAN": -6.96, "r²SCAN+rVV10": -7.49, "PBEsol": -8.51, "HSE06": -7.08, "DD-PBE0": -7.1}, "r²SCAN_lowest_sites": {"cell 1": {"from_its_crystal_eV": -1.6, "charge_correction_in_that_eV": 0.98, "film's_bonds_changed": {"broken": {"Te–O": 28}, "made": {"Te–O": 29}}, "neighbours_Å": "O 1.75, O 1.88, O 1.90, O 1.99, O 2.05", "guest's_Bader_charge_e": 2.53, "cell's_moment_μB": 1.0, "guest's_Hirshfeld_moment_μB": 0.77, "highest_filled_level": {"over_the_film's_valence_edge_eV": 0.74, "share_on_the_guest": 0.56}, "lowest_empty_level": {"over_the_film's_valence_edge_eV": 1.9, "share_on_the_guest": 0.51}, "atoms_within_3.6_Å_of_the_guest_xyz": "O 0.91 -0.69 1.33; O -1.14 1.49 0.07; O 0.13 -0.93 -1.65; O 1.52 1.15 -0.58; O -1.77 -0.87 0.55; Te -2.84 0.65 1.04; O -1.07 0.65 2.90; Te -1.32 -2.15 -2.04; Te 1.51 2.30 1.82; O -0.46 -3.31 -0.56; Te 3.37 0.54 -0.35; Te -0.01 -0.88 3.38"}, "cell 2": {"from_its_crystal_eV": -1.1, "charge_correction_in_that_eV": 0.99, "film's_bonds_changed": {"broken": {"Te–O": 11}, "made": {"Te–O": 8}}, "neighbours_Å": "O 1.72, O 1.90, O 2.02, O 2.04, O 2.12, O 2.18", "guest's_Bader_charge_e": 2.58, "cell's_moment_μB": 1.0, "guest's_Hirshfeld_moment_μB": 0.8, "highest_filled_level": {"over_the_film's_valence_edge_eV": 0.97, "share_on_the_guest": 0.58}, "atoms_within_3.6_Å_of_the_guest_xyz": "O -1.19 -0.85 -0.90; O 1.58 0.28 -1.01; O 0.93 -1.51 0.98; O -0.36 1.87 -0.73; O -1.25 0.04 1.72; O 0.96 1.20 1.55; Te 1.23 2.07 -1.79; Te 0.00 0.21 3.13; O 1.26 -2.52 -1.55; Te 0.90 -3.23 0.16"}}}, "+6": {"mean_from_its_crystal_eV": {"r²SCAN": -1.11, "r²SCAN+rVV10": -1.27, "PBEsol": -1.42}, "mean_from_the_free_atom_eV": {"r²SCAN": -6.72, "r²SCAN+rVV10": -7.26, "PBEsol": -8.53, "HSE06": -6.74, "DD-PBE0": -6.78}, "r²SCAN_lowest_sites": {"cell 1": {"from_its_crystal_eV": -1.26, "charge_correction_in_that_eV": 1.45, "film's_bonds_changed": {"broken": {"Te–O": 29}, "made": {"Te–O": 28}}, "neighbours_Å": "O 1.76, O 1.79, O 1.80, O 1.85, O 2.16", "guest's_Bader_charge_e": 2.77, "cell's_moment_μB": 0, "lowest_empty_level": {"over_the_film's_valence_edge_eV": 1.54, "share_on_the_guest": 0.52}, "atoms_within_3.6_Å_of_the_guest_xyz": "O 0.76 -0.74 1.41; O -1.10 1.40 0.18; O 1.41 0.95 -0.57; O 0.01 -1.15 -1.46; O -1.83 -0.97 0.60; Te -2.99 0.42 1.14; Te 1.39 2.18 2.06; O -1.20 0.51 3.04; Te -1.50 -2.31 -1.87; Te 3.49 0.43 -0.11; O -0.62 -3.50 -0.42"}, "cell 2": {"from_its_crystal_eV": -0.96, "charge_correction_in_that_eV": 1.49, "film's_bonds_changed": {"broken": {"Te–O": 11}, "made": {"Te–O": 7}}, "neighbours_Å": "O 1.74, O 1.75, O 1.87, O 2.03, O 2.17, O 2.26", "guest's_Bader_charge_e": 2.81, "cell's_moment_μB": 0, "lowest_empty_level": {"over_the_film's_valence_edge_eV": 2.17, "share_on_the_guest": 0.48}, "atoms_within_3.6_Å_of_the_guest_xyz": "O -1.12 -0.91 -0.96; O 0.93 -1.19 0.87; O 1.38 0.54 -1.14; O -1.37 0.23 1.48; O 0.73 1.50 1.38; O -0.76 1.94 -0.88; Te 0.75 2.24 -1.96; Te -0.31 0.61 3.01; O 1.29 -2.34 -1.74; Te 0.77 -3.41 -0.31"}}}}, "charges_with_no_value": {"+1": "In r²SCAN much of the spin lies in the film, away from the guest, in most or all of the cells."}, "doubts": ["Some of these results are doubtful; see the notes after them."], "notes_on_the_results": {"doubts": ["No lower charge than the stablest was tried."]}, "run_times": ["the guest's starting places, by geometry alone, 2 runs: 6 to 7 s each on 4 vCPUs (Intel Xeon).", "relaxations with a learned potential, and not DFT, 28 runs (103 atoms): 6 to 27 s each on one shared H100.", "relaxations at each charge, in r²SCAN at the searches' cutoff, in our DFT code, 2 runs (103 atoms): 314 to 337 s each on one H100.", "relaxations at each charge, in r²SCAN at the searches' cutoff, in our DFT code, 17 runs (103 atoms): 330 to 5,684 s each on 4 vCPUs (AMD EPYC, AMD EPYC 9755, Intel Xeon).", "relaxations of the film with the guest taken out, in r²SCAN at the searches' cutoff, in our DFT code, 7 runs (102 atoms): 247 to 2,230 s each on 4 vCPUs (AMD EPYC, AMD EPYC 9755).", "single points in r²SCAN, with the search for lower states, in our DFT code, 7 runs (102 atoms): 68 to 365 s each on 8 vCPUs (AMD EPYC 9755).", "single points in r²SCAN, then r²SCAN+rVV10, then PBEsol, with the search for lower states, in our DFT code, 16 runs (102 to 103 atoms): 82 to 441 s each on 8 vCPUs (AMD EPYC, AMD EPYC 9755).", "single points in HSE06, then DD-PBE0, with the search for lower states, in our DFT code, 2 runs (102 atoms): 13 to 18 s each on one H200.", "single points in HSE06, then DD-PBE0, with the search for lower states, in our DFT code, 14 runs (103 atoms): 23 to 45 s each on one H100.", "the free atom in r²SCAN, in our DFT code (1 atoms): 24 s on 8 vCPUs (AMD EPYC).", "the free atom in r²SCAN+rVV10, in our DFT code (1 atoms): 32 s on 8 vCPUs (AMD EPYC).", "the free atom in PBEsol, in our DFT code (1 atoms): 15 s on 8 vCPUs (AMD EPYC).", "the free atom in HSE06, in our DFT code (1 atoms): 23 s on 8 vCPUs (AMD EPYC).", "the free atom in DD-PBE0, in our DFT code (1 atoms): 45 s on 8 vCPUs (AMD EPYC).", "the guest's own crystal, relaxed in r²SCAN, in our DFT code (1 atoms): 11 s on 8 vCPUs (AMD EPYC).", "the guest's own crystal, relaxed in r²SCAN+rVV10, in our DFT code (1 atoms): 14 s on 8 vCPUs (AMD EPYC).", "the guest's own crystal, relaxed in PBEsol, in our DFT code (1 atoms): 8 s on 8 vCPUs (AMD EPYC)."]}